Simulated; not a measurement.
{"formula": "CaNi2Cu", "space_group": "R3m", "property": "orbital make-up of the electronic states", "method": {"name": "r²SCAN, with Löwdin's projections of the states", "program": "our DFT code", "known_error": "In our tests on 61 crystals, our DFT code and VASP agreed within 0.05 eV on a centre and 1 point on a share nine times in ten, but another choice of orbitals often changes a share by 10 to 60% of itself, and typically moves a centre by 0.1 eV, or by 0.3 for an early metal's d and 0.7 for a metal's p."}, "notes": ["Our DFT code projects the states on free atoms' orbitals, made orthogonal by Löwdin's method, and our own script averages over energy, so counts and shares are approximate.", "A shell's centre is the mean energy of the middle 80% of its filled states, over all its element's atoms, and its marks are the means around their 10% and 90% points. Its count includes its share of the bonds, so a formally empty shell has one too.", "Energies are from the Fermi level, and states are counted down to −12 eV. A shell may have gaps between its marks, so its centre is a mean and needn't be a level. Weight in a distant band can pull a mark far out, and the centre too.", "Densities of states are of both spins, and are converged to about 5%, except beside narrow peaks and in dips. Those at the Fermi level are averaged over about 0.1 eV, so beside a steep edge they take in its tail.", "The rest of the states lies in shells that aren't named, such as most elements' outer s, or in no orbital, as between the atoms. Most metals' empty p shells aren't projected on, so their neighbours' counts and shares take in part of that weight.", "The empty d shell of Ca is projected on for the shares, and not for the counts.", "The d shell of Ca is wide enough to take in part of the neighbours' states, so its weight at the Fermi level can be too high."], "caution": "The crystal's structure or ground state is in some doubt; see the notes after the results.", "values": {"filled_shells": {"Ni 3d": {"electrons_per_atom": 9.0, "centre_eV": -1.74, "lower_mark_eV": -3.5, "upper_mark_eV": -0.6}, "Cu 3d": {"electrons_per_atom": 9.8, "centre_eV": -3.16, "lower_mark_eV": -4.1, "upper_mark_eV": -1.6}}, "states_at_the_fermi_level_per_eV_per_atom": 0.51, "mean_states_per_eV_per_atom_in_ranges_from_the_fermi_level": {"−1.5 to 0 eV": 1.58, "−0.3 to 0 eV": 0.62, "0 to 0.3 eV": 0.62, "0 to 1.5 eV": 0.51}, "shares_at_the_fermi_level_percent": {"Ni 3d": 63, "Ca 3d": 7, "Cu 3d": 6, "the rest": 24}, "states_at_the_fermi_level_per_eV_per_atom_of_its_element": {"Ca 3d": 0.14, "Ni 3d": 0.64, "Cu 3d": 0.12}}, "structure": {"cell": {"a": 4.025, "c": 14.458}, "sites": [["Ca", "3a", 0, 0, 0], ["Ni", "3a", 0, 0, 0.1898], ["Ni", "3a", 0, 0, 0.5103], ["Cu", "3a", 0, 0, 0.8082]], "relaxed_in": "r²SCAN", "starting_structure": "a calculated one from the Alexandria database"}, "ground_state": {"method": "r²SCAN", "program": "our DFT code", "energy_above_hull_meV_per_atom": 60, "magnetic_order": "ferromagnetic", "kind_of_order_is_decided_in_this_method": false}, "notes_on_the_results": {"notes": ["Within 1.5 eV of the Fermi level the density of states, per eV and atom and averaged over about 0.1 eV, is highest (2.99) at −1.45 eV. It stays above half of that from −2.43 to −0.73 eV, which reaches beyond those 1.5 eV. Within 1.5 eV of the Fermi level it is lowest (0.43) at +1.15 eV.", "The remaining notes are on the crystal's structure and ground state.", "Another structure of this formula, one from OQMD in space group R-3m, lies 58 meV per atom below the crystal.", "The magnetic order is undecided, since the lowest states are too close to rank with confidence. DFT often gives a metal weak moments that the real one lacks, so this one's may not be real."]}, "run_times": {"this_property": ["Our DFT code, r²SCAN single point with density of states, 2 runs (4 atoms, 11×11×11 k-mesh, 19×19×19 k-mesh for the density of states, spin-polarised): 23 to 43 s each on 16 vCPUs.", "Of these, the runs added for the analysis of the shells (methods run: r²SCAN) used 11 vCPU-minutes.", "Of these, the runs added for the analysis of the Fermi level (methods run: r²SCAN) used 6.1 vCPU-minutes.", "A calculation may also rest on runs that weren't added for it."]}}